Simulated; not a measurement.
{"formula": "Ca2SiO4", "space_group": "I4/mmm", "property": "point defect", "of": {"defect": "P on Si's site"}, "method": {"name": "r²SCAN supercell at one k-point, searched from several starting structures in PBEsol, corrected for its size, and set against HSE06's band edges", "program": "VASP 6.6.1, with our DFT code for the band edges and the permittivity, and pydefect 0.10.1 for the correction"}, "notes": ["Charges from +1 to −1 were calculated, in a supercell of 63 atoms whose images lie 9.5 Å apart. There, at one mean-value k-point, away from Γ, VASP relaxed eleven defect structures with PBEsol, and then, with r²SCAN, the best at each charge that the defect held. A relaxation stops, often at its first step in the second functional, once it is predicted to gain under 4 meV more in the first or 8 meV in the second, and that gain is counted. One that runs out of steps may have up to 50 meV left. The size correction (after Kumagai and Oba) uses a static permittivity of 11.7 to 16.3 by axis.", "The remaining notes are on the crystal's structure and ground state.", "The gap in r²SCAN is typically 20 to 30% too narrow, by our tests."], "caution": "Some of these results are doubtful; see the notes after them.", "values": {"host_band_gap_eV": 6.13, "stable_charges": [1, -1], "further_charges_may_be_stable": true, "transition_levels": [{"charges": "+1/-1", "above_valence_band_eV": 4.94, "below_conduction_band_eV": 1.19}], "formation_energy_with_fermi_level_at_valence_band_top_eV": {"+1": -1.03, "-1": 8.85}, "formation_energy_with_fermi_level_in_mid_gap_eV": 2.04, "growth_for_these_energies": {"favours_the_defect": "most", "chemical_potentials_from_elements_at_0_K_eV": {"P": -0.36, "Si": -1.74}, "in_equilibrium_with": ["the phases into which the crystal would decompose, in its place", "solid Ca₃SiO₅ from the Materials Project", "solid Ca₈Si₅O₁₈ from the Materials Project", "solid Ca₅P₈ from the Materials Project", "solid Ca₅SiO₄(PO₄)₂ from the Materials Project"]}}, "structure": {"cell": {"a": 3.567, "c": 11.637}, "sites": [["Ca", "4e", 0, 0, 0.3538], ["Si", "2a", 0, 0, 0], ["O", "4c", 0, 0.5, 0], ["O", "4e", 0, 0, 0.1553]], "relaxed_in": "r²SCAN", "starting_structure": "a calculated one from the Materials Project"}, "ground_state": {"method": "r²SCAN", "program": "our DFT code", "energy_above_hull_meV_per_atom": 153, "magnetic_order": "none"}, "notes_on_the_results": {"notes": ["Aligned by the mean electrostatic potential, HSE06's valence-band top lies 0.80 eV below r²SCAN's, and its conduction-band bottom 0.41 eV above r²SCAN's, whose gap is 4.92 eV with the supercell's settings. Unless it is said below, a deep level stays put while those edges move, so its depth changes by that edge's shift.", "The level (+1/−1) takes more than one electron at once, but there the charge 0 lies 0.05 eV higher with its electron self-trapped (and its self-interaction taken out), so near that a negative U isn't shown.", "At a charge of +1, it has 6 O at 1.72 Å, where Si had 6 O at 1.79 Å. At a charge of −1, it has 3 O at 1.66 to 1.70 Å, where Si had 6 O at 1.79 Å (of which 3 O are now 2.18 to 2.45 Å away), and lies 0.4 Å off the site.", "These energies put the crystal 129 meV per atom above its competing phases of other formulas, so it is taken as level with them, which narrows the chemical potentials' range or fixes them.", "The following capture's numbers are only for information, and aren't settled, since one of its two states is never stable. At a charge of 0 the defect can capture a hole from the valence-band top, which frees 4.99 eV. The atoms then move, by 2.6 amu^½ Å in mass-weighted distance, and give 2.45 eV to phonons, so the emission peaks at 2.54 eV. Of that relaxation, 0.50 eV is the correction for the cell's size, mostly for the ions' polarisation beyond it. The motion and its forces are only those within the cell. By the forces that set off that motion, the phonons' mean energy is 71 meV, and so the Huang–Rhys factor is 34. That makes the band 0.98 eV wide at half its height in the cold, and 1.05 eV at 300 K. The two states' parabolas cross 0.66 eV up, which is the classical barrier to capture without light. Any error in HSE06's gap passes into these energies. This capture is at the level (+1/0), 4.99 eV above the valence-band top and 1.14 eV below the conduction-band bottom. That isn't among the levels above, since the state at a charge of 0 misses being stable by 0.05 eV where it comes nearest. In that state the electron traps itself. 37% of its orbital is on one P, with 41% in all on four O nearby. The P's 6 bonds to O, of 1.72 Å, change by between −0.10 and +0.39 Å. The P moves 0.19 Å relative to those neighbours. Two other bonds of 1.86 Å, each between one O and one Si, shorten by 0.17 Å.", "With the Fermi level at the valence-band top, the formation energy is 3.96 eV at a charge of 0. By these runs that charge is never stable.", "O₂ is taken as no richer than at 1000 K and 1 bar, and all else is at 0 K. With the Fermi level less than 1.03 eV above the valence-band top its energy is below zero, so it would form until it had pushed the Fermi level back. No growth is in equilibrium with so unstable a crystal. Its own atoms' chemical potentials are on average 0.13 eV higher than those that are used, and one element's may be many times that, which would shift the formation energies, but not the levels.", "Only the nearest neighbours are listed, so longer bonds may be left out. HSE06 often makes so wide a gap too narrow, by a few tenths of an eV or, in the widest, by over 2 eV, so levels may lie further from one edge or both than is given, and one just inside the true gap may be missed. The edges' error also passes into the formation energies of charged states, and of those with a shallow or localised carrier.", "The remaining notes are on the crystal's structure and ground state.", "The crystal lies 153 meV per atom above another structure of this formula, a measured one (COD 9014595) in space group Pnma."], "on_the_method": {"known_error": "Twenty donors' levels were 0.15 eV from measured ones on average, but the seven deeper than 0.1 eV were 0.4 off and the worst 1.4; formation energies were 0.5 eV off for Schottky and Frenkel pairs, nearly all in halides, and a like calculation of neutral oxygen vacancies was 0.8 eV off."}}, "run_times": {"this_property": ["Our DFT code, r²SCAN single point (7 atoms, 147 k-points): 5 s on 4 vCPUs (AMD EPYC).", "Our DFT code, HSE06 single point with band energies (7 atoms, 64 k-points, bands at 2 k-points): 86 s on 16 vCPUs (AMD EPYC).", "Our DFT code, r²SCAN single point with band energies (7 atoms, 243 k-points, bands at 4 k-points): 5 s on 4 vCPUs (AMD EPYC).", "Our DFT code, r²SCAN DFPT Γ-point phonons, permittivity and Born charges with their ground state (7 atoms, 147 k-points, further k-points of its own for the field's response): 17 s on 4 vCPUs (AMD EPYC).", "pydefect, finite-size charge corrections, 14 runs: 2 to 4 s each on 4 vCPUs (AMD EPYC), summing to 34 s.", "Its runs, timed or not, include those on the perfect crystal, and any on an element, but not those behind its hull of competing phases."]}}